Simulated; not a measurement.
{"formula": "Cs2HgSe2", "space_group": "Pbam", "property": "Seebeck coefficient against doping and temperature", "of": {"carriers": "electrons"}, "method": {"name": "Boltzmann equation at a constant relaxation time, on HSE06's bands with spin–orbit coupling, as our own script fitted them to its levels and r²SCAN's", "program": "The DFT code and BoltzTraP2 26.3.1", "known_error": "In our only tests with gaps over 1 eV in r²SCAN, on three oxides and TiCoSb, whose gaps reach 2.2 eV, it fell short of all 14 measured coefficients, typically by a third. Our checks add no k-points between the lines that a note describes, so a value can occasionally be off by several times what they show, above all where many bands cross near an edge, as in a supercell."}, "notes": ["Each mass is that of one parabolic band with as many electrons and the same conductivity or Seebeck coefficient.", "The values without an axis are for grains of all orientations side by side.", "While one sign of carrier conducts, the coefficient depends on how the relaxation time changes with energy, and not on its length. The second set of values has scattering in proportion to the density of states, which in doped crystals missed measurements by more, nearly always falling short, and sometimes had the wrong sign.", "Doping only moves the Fermi level in the static crystal's bands, which is crude at 10²¹ per cm³. Phonon drag and polarons are left out, and whether the crystal can be so doped or so heated isn't calculated.", "The remaining notes are on the crystal's structure and ground state.", "The gap in r²SCAN+rVV10 is typically 20 to 30% too narrow, by our tests."], "structure": {"cell": {"a": 8.221, "b": 10.265, "c": 4.734}, "sites": [["Cs", "4g", 0.1057, 0.3314, 0], ["Hg", "2b", 0, 0, 0.5], ["Se", "4h", 0.2282, 0.5933, 0.5]], "relaxed_in": "r²SCAN+rVV10", "starting_structure": "a measured one from the Crystallography Open Database"}, "values": {"net_doping_per_cm3": [1e+18, 1e+19, 1e+20, 1e+21], "seebeck_coefficient_microvolt_per_K": {"300 K": [-408, -217, -75, -47], "600 K": [-514, -319, -154, -78], "900 K": [-599, -403, -225, -106]}, "seebeck_coefficient_with_scattering_by_density_of_states_microvolt_per_K": {"300 K": [-358, -170, -36, 14], "600 K": [-445, -250, -76, 35], "900 K": [-506, -309, -123, 16]}, "seebeck_coefficient_by_axis_microvolt_per_K": {"a": {"300 K": [-408, -218, -74, -39], "600 K": [-511, -316, -149, -63], "900 K": [-589, -392, -212, -85]}, "b": {"300 K": [null, null, -78, -50], "600 K": [-516, -321, -155, -92], "900 K": [-606, -410, -233, -132]}, "c": {"300 K": [-405, -214, -72, -59], "600 K": [-518, -324, -169, -94], "900 K": [-617, -421, -246, -118]}}, "conductivity_over_relaxation_time_1e18_per_ohm_m_s": {"300 K": [0.058, 0.57, 5.0, 28], "600 K": [0.05, 0.5, 4.4, 25], "900 K": [0.039, 0.39, 3.5, 21]}, "conductivity_over_relaxation_time_by_axis_1e18_per_ohm_m_s": {"a": {"300 K": [0.098, 0.97, 8.5, 42], "600 K": [0.085, 0.84, 7.4, 37], "900 K": [0.065, 0.64, 5.7, 31]}, "b": {"300 K": [null, null, 3.4, 17], "600 K": [0.034, 0.33, 3.0, 16], "900 K": [0.027, 0.27, 2.4, 16]}, "c": {"300 K": [0.037, 0.36, 3.0, 24], "600 K": [0.032, 0.31, 2.8, 21], "900 K": [0.026, 0.26, 2.4, 18]}}, "fermi_level_above_the_conduction_band_bottom_eV": {"300 K": [-0.06, 0.01, 0.14, 0.35], "600 K": [-0.18, -0.05, 0.1, 0.33], "900 K": [-0.33, -0.15, 0.04, 0.3]}, "conductivity_mass_in_electron_masses": {"300 K": [0.49, 0.5, 0.57, 1.0], "600 K": [0.56, 0.57, 0.64, 1.1], "900 K": [0.72, 0.73, 0.81, 1.3]}, "seebeck_mass_in_electron_masses": {"300 K": [0.51, 0.52, 0.56, 1.6], "600 K": [0.58, 0.59, 0.69, 1.4], "900 K": [0.75, 0.76, 0.85, 1.3]}, "highest_power_factor_over_relaxation_time_1e10_W_per_m_K2_s": {"300 K": 6.9, "600 K": 16, "900 K": 25}, "doping_at_that_power_factor_per_cm3": {"300 K": 7e+20, "600 K": 7e+20, "900 K": 6e+20}, "seebeck_coefficient_at_that_power_factor_microvolt_per_K": {"300 K": -55, "600 K": -91, "900 K": -127}, "with_a_coefficient_of_at_least_100_microvolt_per_K": {"highest_power_factor_over_relaxation_time_1e10_W_per_m_K2_s": {"300 K": 3.1, "600 K": 16}, "doping_at_that_power_factor_per_cm3": {"300 K": 3e+19, "600 K": 5e+20}, "seebeck_coefficient_at_that_power_factor_microvolt_per_K": {"300 K": -135, "600 K": -100}}, "gap_of_these_bands_eV": 2.76}, "ground_state": {"method": "r²SCAN+rVV10", "program": "dft", "energy_above_hull_meV_per_atom": 0, "magnetic_order": "none"}, "notes_on_the_results": {"notes": ["The bands are r²SCAN's, corrected by a fit to HSE06's own levels at 36 k-points. Near the edges the fit misses a point that is left out of it by about 3 meV, on average.", "The bands have a gap of 2.76 eV, against a gap of 2.23 eV in r²SCAN with spin–orbit coupling.", "Within 0.3 eV of their bottom, the conduction bands have minima at Γ (one valley) and at the zone-boundary point k = (0.5, 0.5, 0.5) (one valley, shared by 2 bands, 0.28 eV higher). Here k is in the reciprocal axes of the conventional cell. Valleys with a barrier of under 15 meV between them count as one. Where two bands cross, the interpolation can make the crossing look like a valley.", "The sums count the calculated bands' states within 1.2 eV of the band edges, with BoltzTraP2's limit on the Fermi function's argument (fd._FD_XMAX) set to 60. For the second set, our script finds the mean squared velocity at each energy in bins of 0.005 meV, on up to eight randomly shifted k-meshes.", "BoltzTraP2 interpolated the bands from 309 k-points that symmetry leaves distinct, and misses further points near the edges by about 2 meV. The crystal's lattice planes lie up to 10.3 Å apart, so each k-point near a band edge was put on a line of 12 across the zone, at right angles to those planes. As a check, the sums were repeated with lines of half as many, and with a Fourier series that is smoother from one line to the next, each time with other random shifts. That changes the given tables of Seebeck coefficients and conductivities by 4% or less, with a coefficient's size taken as at least 86 μV/K and at most 500. Any that it changes by over 5%, or doesn't give, is null, as is an axis's coefficient wherever its conductivity is. So is any mass or power factor that rests on one, or itself changes by over 10%, or whose best doping isn't settled.", "The highest power factor is sought among the dopings of 10¹⁷ to 10²¹ per cm³ that give the coefficient the carriers' own sign, and leave the Fermi level within 0.5 eV of the gap. At 300 and 600 K its coefficient is under 100 μV/K in size, so the carriers' own conduction of heat would leave a poor thermoelectric."]}, "run_times": {"this_property": ["r²SCAN single point, 2 runs (10 atoms): 19 s (45 k-points) and 20 s (96 k-points) on 4 vCPUs (AMD EPYC).", "r²SCAN single point with band energies (10 atoms, 45 k-points, bands at 54 k-points): 10 s on 16 vCPUs (AMD EPYC).", "r²SCAN single point with band energies, 2 runs (10 atoms, 45 k-points): 16 s (bands at 16 k-points) and 19 s (bands at 7 k-points) on 4 vCPUs (AMD EPYC).", "r²SCAN+SOC single point with band energies, 6 runs (10 atoms, 45 k-points): from 10 s (bands at 4 k-points) to 36 s (bands at 59 k-points) on 16 vCPUs, summing to 2.3 min.", "Gaussian-process model of a hybrid's correction to the bands, 3 runs: 1 s each on 4 vCPUs (AMD EPYC), summing to 3 s.", "HSE06+SOC single point with band energies, 2 runs (10 atoms, 8 k-points, light settings): 1.7 min (bands at 12 k-points) and 2.8 min (bands at 18 k-points) on 16 vCPUs (AMD EPYC).", "r²SCAN+SOC single point with band energies, 2 runs (10 atoms, 45 k-points, bands at 90 k-points): 41 to 42 s each on 16 vCPUs (Intel Xeon).", "BoltzTraP2, band interpolation and Boltzmann transport, 3 runs (10 atoms, 12 bands): from 10 s (208 irreducible k-points) to 14 s (309 irreducible k-points) on 4 vCPUs (AMD EPYC), summing to 34 s.", "BoltzTraP2, band interpolation and search for valleys (10 atoms, 12 bands, 135 irreducible k-points): 2 s on 4 vCPUs (AMD EPYC).", "Together these used 2.4 vCPU-hours."]}}